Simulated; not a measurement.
{"formula": "ZnCo(HPO3)2·5H2O", "space_group": "P-1", "property": "refractive index and optical absorption", "method": {"name": "r²SCAN+U by independent particles, moved to HSE06's gap, without excitons, local fields, phonons or spin–orbit coupling", "program": "dft", "known_error": "We have no test on magnets, and in our tests on 54 other crystals with direct gaps over 1.2 eV, it missed the refractive index measured below the gap by 3% on average."}, "notes": ["In a magnet one shift for all transitions is crude, and those within an ion's own shell, which colour many such crystals, are missing.", "The onsets share the error of HSE06's gap. In our tests on 44 magnetic insulators of 3d metals, HSE06 missed the measured gap, mostly an edge of absorption, by 0.7 eV on average, and was usually too wide.", "Coordinates of k are in the reciprocal axes of the conventional cell.", "The remaining notes are on the crystal's structure and ground state.", "In our tests on oxides, the gap in r²SCAN with a U missed measured ones by 0.5 eV on average, and was about as often too wide as too narrow.", "r²SCAN+U can choose the wrong magnetic order, or give one to a crystal that really has none."], "caution": "The crystal's structure or ground state is in some doubt; see the notes after the results.", "structure": {"cell": {"a": 7.488, "b": 7.602, "c": 9.411, "alpha": 88.89, "beta": 89.16, "gamma": 88.07}, "sites": [["Zn", "2i", -0.0014, 0.5022, 0.75], ["Co", "1a", 0, 0, 0], ["Co", "1h", 0.5, 0.5, 0.5], ["H", "2i", 0.0524, 0.8869, 0.2702], ["H", "2i", 0.0486, 0.0928, 0.2575], ["H", "2i", 0.2082, 0.1104, 0.4881], ["H", "2i", 0.2389, 0.2364, 0.9298], ["H", "2i", 0.2519, 0.7411, 0.594], ["H", "2i", 0.3402, 0.0613, 0.8864], ["H", "2i", 0.3675, 0.0163, 0.2105], ["H", "2i", 0.3928, 0.5885, 0.2449], ["H", "2i", 0.3993, 0.6782, 0.9722], ["H", "2i", 0.3982, 0.4153, 0.7637], ["H", "2i", 0.4323, 0.8269, 0.6358], ["H", "2i", 0.483, 0.8789, 0.2913], ["P", "2i", 0.1218, 0.2774, 0.4909], ["P", "2i", 0.2268, 0.6115, 0.9851], ["O", "2i", 0.0131, 0.7207, 0.633], ["O", "2i", 0.0295, 0.2875, 0.6368], ["O", "2i", 0.0955, 0.9859, 0.2115], ["O", "2i", 0.0873, 0.7534, 0.9536], ["O", "2i", 0.2159, 0.4682, 0.8711], ["O", "2i", 0.2176, 0.5332, 0.1364], ["O", "2i", 0.2529, 0.1114, 0.954], ["O", "2i", 0.2523, 0.4206, 0.4624], ["O", "2i", 0.3798, 0.7425, 0.573], ["O", "2i", 0.4869, -0.0032, 0.2485], ["O", "2i", 0.4995, 0.6243, 0.2955]], "relaxed_in": "r²SCAN+U (U = 2.3 eV on Co)", "starting_structure": "a calculated one from the Materials Project"}, "values": {"refractive_index_at_long_wavelengths": 1.53, "electronic_permittivity": 2.35, "refractive_index_at_589_nm": 1.54, "birefringence_at_long_wavelengths": 0.009, "birefringence_at_589_nm": 0.01, "abbe_number": 66, "onset_of_direct_absorption_at_1_per_μm_eV": 6.28, "onset_above_band_gap_eV": 1.23, "onset_of_direct_absorption_at_10_per_μm_eV": 7.75, "direct_absorption_at_589_nm_per_μm": 0, "efficiency_of_an_ideal_solar_cell_0.5_μm_thick_by_direct_absorption_percent": 0.0}, "ground_state": {"method": "r²SCAN+U", "program": "dft", "energy_above_hull_meV_per_atom": 12, "magnetic_order": "ferromagnetic", "kind_of_order_is_decided_in_this_method": false}, "notes_on_the_results": {"notes": ["Every transition is moved up by 1.10 eV, which makes the least direct gap 5.06 eV, as in HSE06. That is also its band gap, to within 0.02 eV.", "The transition across r²SCAN+U's least direct gap, at the zone-boundary point k = (0.5, 0, 0.5), is forbidden or nearly so: its Kane energy 2|p|²/m is under 0.01 eV. No transition at that point up to 3.0 eV higher has a mean Kane energy of 1 eV.", "Direct absorption that is under 1 per μm, but can still matter in a thick piece, begins at the least direct gap of 5.06 eV.", "Some polarisation reaches 1 per μm at 6.27 eV, and at 7.23 eV all of them do, a spread of 0.97 eV. The first polarisation lies at 10° from a and the last at 15° from c, 89° apart. In between, the strongest absorption falls back to 0.72 per μm, at 6.64 eV.", "Up to 12 eV, the mean ε₂, smoothed, has peaks of 0.21 at 6.4 eV, 1.5 at 9.1 eV and 1.9 at 10.9 eV.", "The remaining notes are on the crystal's structure and ground state.", "The lowest calculated mixture of competing phases rests on the fitted energy of Co, with which that metal's compounds are usually off by 0.1 eV for each of its atoms, and seldom by over 0.3. Alloys and other metal-rich compounds of Co are left out in r²SCAN+U, and one of them might lower the mixture.", "The magnetic order is undecided, since the lowest states are too close to rank with confidence. The spins lie 7.0 Å or more apart and hardly couple, so they would be paramagnetic at all but the lowest temperatures."]}, "run_times": {"this_property": ["HSE06 single point with band energies (54 atoms, 12 k-points, bands at 7 k-points, spin-polarised): 3.2 min on 16 vCPUs (AMD EPYC).", "r²SCAN+U single point with independent-particle optics, 2 runs (54 atoms, 72 k-points, spin-polarised): 4.2 min (1 k-point for the optics, 92 empty bands) and 29 min (140 empty bands) on 16 vCPUs (AMD EPYC).", "Together these used 9.7 vCPU-hours."]}}